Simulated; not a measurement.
{"material": "amorphous Si₆₄C₂₆O₁₀ at 2.358 g/cm³", "nominal_atomic_percent": {"C": 26.0, "O": 10.0, "Si": 64.0}, "how_its_cells_were_made": "Learned potentials (NEPs) cooled 6 melts of about 100 atoms (starting temperature 3100 to 3600 K) at 6.8 to 32 K/ps, at the stated density. Of several coolings of each, the amorphous one of lowest energy was annealed by the learned potential PET-MAD. The amorphous ones were 5 from the NEP fitted to PBEsol. VASP, in r²SCAN+rVV10 without spin, then relaxed each glass's atoms at 0 K. Springs hindered gas molecules from forming while it was hot, and O from bonding to C or H. The density is an input. So fast a quench leaves far more dangling bonds than a real film has, and the composition may really crystallise or unmix.", "remarks": ["Some of these results are doubtful; see the notes after them."], "cell": "Number 5 of 5. One cell's values scatter about the glass's.", "atoms_in_the_cell": {"C": 26, "O": 10, "Si": 64}, "structure": {"method": "A learned potential's quench, last relaxed in r²SCAN+rVV10 by our DFT code.", "cubic_cell_side_angstrom": 11.692, "positions_angstrom": {"C": [[10.97, 1.09, 6.01], [3.24, 0.21, 10.82], [3.76, 8.82, 9.88], [4.91, 10.01, 0.92], [11.59, 2.6, 2.24], [9.65, 10.05, 6.28], [2.78, 3.19, 3.4], [5.04, 5.64, 10.28], [2.03, 9.43, 2.85], [10.85, 9.11, 1.71], [2.4, 6.65, 11.53], [4.54, 10.25, 7.12], [1.72, 5.16, 6.02], [3.61, 0.32, 2.16], [7.37, 11.62, 7.73], [7.89, 1.1, 5.28], [4.85, 2.95, 10.53], [5.74, 11.34, 9.87], [8.05, 9.41, 3.01], [1.55, 0.66, 4.13], [0.71, 0.02, 1.17], [4.59, 0.83, 4.94], [2.05, 3.01, 8.67], [4.44, 4.92, 1.56], [4.86, 9.29, 4.03], [10.4, 11.64, 3.63]], "O": [[1.45, 9.28, 11.68], [1.07, 7.97, 9.36], [1.36, 4.82, 1.53], [2.61, 5.79, 8.73], [2.27, 2.44, 0.45], [6.94, 4.08, 0.52], [0.61, 10.09, 5.39], [5.71, 2.85, 3.45], [6.42, 0.48, 2.67], [6.93, 9.64, 5.73]], "Si": [[8.06, 10.93, 6.18], [8.55, 4.46, 0.59], [5.33, 0.2, 1.44], [1.02, 1.63, 5.67], [1.63, 3.29, 1.92], [10.86, 0.43, 0.08], [4.5, 4.06, 3.18], [10.41, 2.74, 0.7], [7.0, 8.31, 8.77], [11.48, 0.26, 9.5], [1.92, 6.95, 5.68], [1.37, 3.81, 4.83], [9.67, 1.5, 4.62], [1.79, 7.51, 3.19], [3.56, 6.54, 1.47], [5.38, 4.45, 0.1], [0.87, 9.86, 1.42], [1.09, 8.4, 7.7], [9.14, 5.12, 9.95], [9.4, 5.57, 2.78], [10.89, 10.99, 5.43], [10.31, 8.93, 7.63], [5.5, 11.68, 7.96], [3.82, 10.0, 2.48], [7.75, 3.95, 8.29], [5.3, 5.47, 4.91], [8.01, 1.67, 7.28], [5.57, 4.16, 9.14], [9.69, 10.16, 2.83], [0.2, 0.8, 2.81], [4.36, 10.35, 10.82], [7.47, 10.64, 9.32], [2.4, 1.49, 7.58], [5.29, 7.55, 10.22], [9.72, 9.81, 0.27], [0.21, 3.01, 8.91], [11.21, 4.32, 10.71], [0.76, 5.89, 0.41], [5.48, 8.19, 0.81], [4.52, 1.72, 6.66], [3.1, 9.66, 8.24], [3.2, 1.35, 3.67], [11.23, 7.21, 2.07], [2.97, 3.21, 10.42], [4.35, 7.65, 5.24], [1.88, 10.54, 4.43], [9.87, 10.15, 9.65], [7.72, 8.85, 1.35], [10.43, 1.6, 7.7], [8.93, 6.99, 8.28], [4.15, 10.66, 5.28], [5.04, 1.11, 10.89], [8.67, 5.41, 6.58], [6.77, 8.82, 4.17], [7.55, 6.35, 4.57], [10.81, 3.61, 3.68], [3.15, 5.51, 10.28], [2.12, 8.22, 10.62], [4.75, 4.07, 6.89], [2.16, 11.58, 9.24], [5.73, 8.81, 6.85], [6.2, 1.37, 4.07], [2.56, 4.6, 7.54], [2.43, 0.66, 0.72]]}}, "density": {"method": "It's an input.", "g_per_cm3": 2.36}, "pressure": {"method": "The static pressure at that density, in r²SCAN+rVV10 by our DFT code.", "known_error": "It was within 1.5 GPa of VASP's in 19 films. It depends on the quench, and isn't a prediction of a deposited film's stress.", "gpa": -7.2}, "thermal_conductivity": {"method": "Calculated by the harmonic theory of Allen and Feldman, in r²SCAN+rVV10 without spin, by our plane-wave PAW DFT code. That relaxed the cell's atoms again at its volume, to 0.003 eV/Å, and found its force constants by perturbation theory, at 500 eV and the k-point (¼, ¼, ¼). They were interpolated to 4×4×4 wavevectors. The long-ranged forces of the Born charges are left out in this cell, where the filled and empty levels at that k-point, which may be a defect's, lie within 0.5 eV, and the levels there are smeared by 0.05 eV. A mode's diffusivity sums its couplings to the others by the heat flux, and we gave that sum's delta function a Gaussian's standard deviation of 1.3 meV, which is four spacings of the lower half of the modes. The modes have Bose–Einstein statistics, and the structure is frozen at every temperature. Anharmonicity, the long free paths of sound waves, any electrons' heat and a film's interfaces are left out.", "known_error": "It failed its check, and can read far too low. For 17 films of silicon nitride, silicon and carbon at room temperature, it gave a median 0.7 of the measured value, and 0.4 to 1.0 for eight in ten. It told them apart no better than one constant does. Hydrogenated silicon came out at a third of the measured value, and a bulk diamond-like carbon at under a tenth. Three carbon films read 0.8 to 1.5 at room temperature, and 0.4 to 0.9 at 100 K.", "cautions": ["Some of these results are doubtful; see the notes after them."], "at_300_k_w_per_m_k": 0.833, "along_x_y_and_z_at_300_k_w_per_m_k": [0.782, 0.779, 0.939], "by_temperature_w_per_m_k": {"100 K": 0.423, "150 K": 0.606, "200 K": 0.718, "250 K": 0.788, "300 K": 0.833, "400 K": 0.886, "500 K": 0.913, "600 K": 0.929}, "notes_on_the_results": {"cautions": ["In this cell, halving or doubling the Gaussian changes the value at 100 K by 15%."]}}, "notes_on_the_results": {"remarks": ["1 of the 6 melts ended with crystallites or stacked layers, and is left out."]}, "run_times": ["r²SCAN+rVV10 relaxation, perturbation theory and Allen–Feldman sums in our DFT code (100 atoms): 590 s on 16 vCPUs (AMD EPYC)."]}